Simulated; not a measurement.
{"what": "Modifying a surface, as before an etch: OH replaced by F, on hydroxylated wurtzite ZnO(0001), with 5.6 bridging OH per nm²", "coverage": "2 exchanges in the cell, which is 1.8 per nm², or 1/6 for each (1×1) cell of the unreconstructed face", "series": "The coverage changes, through 1, 2, 4 and 6 in the cell.", "method": "Plane-wave PAW DFT in our DFT code, with a smooth cutoff centred on 570 eV, a Γ-centred 2×2 mesh, a dipole correction, and Gaussian smearing of 0.02 eV, extrapolated to zero. Slabs and gases were relaxed in r²SCAN+rVV10. RPBE, rev-vdW-DF2 and HSE06 are single points on the r²SCAN+rVV10 structures and lattice, and of those only rev-vdW-DF2 has dispersion. The cell keeps the untreated lattice, so a modified layer can be strained. Energies have no zero-point, thermal or spin–orbit terms, and none is a barrier. Each slab's energy had a search for lower electronic states, spin-polarised ones included (a lighter one in HSE06). Each gas is the lowest of a few shapes, in each functional's own lowest spin, which needn't be the measured ground state.", "starting_surface": "Zn₄₈H₁₂O₅₄, over 108.1 Å². The slab was cut from the bulk crystal, with 4 bilayers, of which the lowest 2 are held. It has one OH for every two top Zn, at places that were sought with the learned potential PET-MAD and ranked in r²SCAN+rVV10. Its back has H on half of the O, which fills its bands. The slab is undoped, so the field of the crystal's spontaneous polarisation isn't screened by carriers.", "search": "Basin hopping with short anneals, on the learned potentials PET-MAD-XS and PET-MAD-S (1.6), which have no spin, tried 7,782 structures, with the added atoms on the surface, in its bonds and beneath it. The lowest structures with other added elements were also tried here, first on a learned potential. The surface's own atoms could move, but none was added or lost beyond the exchange, which fixes only the net composition. A structure didn't count if a molecule had come off (but for a hydride that hydrogen bonds hold), if two like added atoms had bonded, if one lay among the held atoms, or if it stood over 6 Å above the starting top. DFT calculated 16 of them and relaxed 16, with PET-MAD-S choosing the optimiser's steps. The lowest in this cell needn't be the real surface's form, nor one that it can reach.", "known_errors": "This surface's values haven't been checked against measurements. On elemental metals, r²SCAN+rVV10 overbound 14 measured adatoms by a mean 12% of their bonds (0.41 eV), and RPBE erred by 5%. Against nine measured enthalpies of reactions among main-group gases, the bare electronic energies were off by a mean 2% (0.16 eV) in r²SCAN+rVV10, 8% in RPBE, 5% in rev-vdW-DF2 and 2% in HSE06. Against four of tungsten's fluorides, which also lack spin–orbit coupling, r²SCAN+rVV10 overbound by a mean 7% (0.9 eV). Removal energies haven't been checked against measurements, and aren't etch rates. They can jump by several eV between coverages, with how well the hole heals. Of about 1,600 whose remaining atoms another calculation also reached, a fifth were over 10% lower with the rest in its lowest known form. RPBE's removal energies can be far below the others'. In one test each on Si, TiN and HfO₂, relaxing the slabs in RPBE at its own volume raised them by 1, 5 and 19% (up to 0.65 eV), which closed under a fifth of that difference. A second search, twice as hard and from another seed, ended over 0.05 eV a cell above or below the first in 3 of 78 plain overlayers, and in 33 of 76 rebuilt layers. Those 33 differed by a median 3% of the mean reaction energy (0.04 eV), and four by over 10%. On the same structures and one k-point, VASP differed from our DFT code by a mean 0.7% in both 173 reaction energies (0.01 eV) and 100 removal energies (0.03 eV).", "lowest_structure_in_r²SCAN+rVV10": "The added atoms lie on the surface, and break none of its back bonds.", "reaction_energies_eV (negative is downhill)": [{"reaction": "OH(surface) + HF(g) → F(surface) + H₂O(g)", "mean_from_the_starting_surface": {"r²SCAN+rVV10": -0.49, "RPBE": -0.55, "rev-vdW-DF2": -0.45, "HSE06": -0.52}, "methods_on_its_sign": "they agree", "mean_from_1_to_2_in_the_cell": {"r²SCAN+rVV10": -0.52, "RPBE": -0.66, "rev-vdW-DF2": -0.52, "HSE06": -0.59}}, {"reaction": "OH(surface) + 1/2 F₂(g) → F(surface) + 1/2 O₂(g) + 1/2 H₂(g)", "mean_from_the_starting_surface": {"r²SCAN+rVV10": -0.81, "RPBE": -0.89, "rev-vdW-DF2": -0.74, "HSE06": -0.81}, "methods_on_its_sign": "they agree"}], "taking_off_an_atom": {"about": "The energy to take one atom of the surface into the gas, alone or with ligands from within 5 Å. PET-MAD-S ranked up to 12 unlike atoms that have enough within that reach, mostly with only their own and the nearest others, and DFT relaxed what the easiest of those left behind. That had no further search, so each value is an upper bound on its reaction's energy in this cell. A lone atom was taken from a modified site. Bonds and moves are net changes, since a like atom can drop into the hole. Only these products were tried.", "from_this_surface": [{"leaves_as": "ZnF₂(g)", "its_unpaired_electrons_in_r²SCAN+rVV10": 0, "energy_eV": {"r²SCAN+rVV10": 4.69, "RPBE": 2.89, "rev-vdW-DF2": 3.95, "HSE06": 3.88}, "methods_on_the_sign": "they agree", "bonds_cut": {"Zn–F": 5, "Zn–O": 4}, "net_bonds_gained_by_the_rest": {"Zn–O": -1}, "its_ligands": "It had 1 of its 2 ligands, and took 1 from other atoms.", "atoms_tried": 2, "largest_move_of_the_rest_Å": 0.78}]}, "the_modified_layer": {"about": "All in r²SCAN+rVV10, as means over each group. For the surface's own atoms, two numbers are the values before and after the modification. Bonds are judged by distance. A back bond joins two of the starting surface's atoms, other than H and terminal groups, and counts as broken once it's 25% longer or another atom has gone into it. ICOHP (more negative for a stronger covalent bond, and not a bond energy) and the bond order ICOBI come from our DFT code's own, still provisional projection, and compare only between bonds of the same elements. Bader's charges are left out where their basins are in doubt. Löwdin's depend on the projection, and show only trends.", "added_atoms": [{"atoms": "2 F, bonded to 3 Zn", "height_over_those_Å": 1.24, "Bader_charge_e": -0.8, "Löwdin_charge_e": -0.74, "F–Zn": {"length_Å": 2.189, "range_Å": [2.07, 2.25], "ICOHP_eV": -0.94, "ICOBI": 0.12}}], "lowest_and_highest_added_atom_over_the_starting_top_Å": [-0.96, -0.96], "mean_distance_to_the_nearest_like_added_atom_Å": {"F": 5.59}, "the_surface's_atoms": [{"atoms": "6 Zn, bonded to 1 F of the added atoms", "rise_Å": -0.02, "Bader_charge_e": [1.32, 1.33], "change_of_Löwdin_charge_e": 0.01, "back_bonds_an_atom": {"before": 4.7, "kept": 3.7, "lost_in_the_exchange": 1.0}, "kept_back_bonds": {"to": "O", "length_Å": [2.037, 2.024], "ICOHP_eV": [-1.77, -1.82], "ICOBI": [0.232, 0.24]}}], "broken_back_bonds_in_the_cell": 0}, "levels_eV": {"about": "The edges are the highest filled and lowest empty levels on the mesh, from the vacuum over the top face. The whole slab's are often states of its untreated back, so the upper half's take only levels with a third or more of their weight above about the starting slab's middle, and can jump by 1 eV or more as a level crosses that share. They are a thin slab's, which may be surface states, and aren't the bulk's ionisation energy or electron affinity.", "edges": {"r²SCAN+rVV10": {"before": {"whole_slab": [-4.23, -2.66], "upper_half": [-4.23, -2.66]}, "after": {"whole_slab": [-5.05, -3.44], "upper_half": [-5.05, -3.44]}}, "HSE06": {"before": {"whole_slab": [-5.0, -2.15], "upper_half": [-5.0, -2.15]}, "after": {"whole_slab": [-5.84, -2.94], "upper_half": [-5.84, -2.94]}}}, "rise_of_the_vacuum_level_over_the_held_atoms'_potential": {"r²SCAN+rVV10": 0.82, "RPBE": 0.78, "rev-vdW-DF2": 0.8, "HSE06": 0.85}}, "other_structures": {"others_that_r²SCAN+rVV10_relaxed_to_within_0.01_to_0.2_eV_a_cell": 8, "some_with_other_sites_or_bonds (which needn't be the next lowest)": [{"r²SCAN+rVV10_energy_above_this_one_eV_a_cell": 0.06, "added_atoms": "1 F bonded to 2 Zn; 1 F bonded to 3 Zn. Broken bonds of the surface's own: 0."}, {"r²SCAN+rVV10_energy_above_this_one_eV_a_cell": 0.07, "added_atoms": "2 F bonded to 3 Zn. Broken bonds of the surface's own: 2. New ones: 2."}]}, "structure": {"about": "Relaxed in r²SCAN+rVV10, in Cartesian Å, and without its 78 deepest atoms.", "cell": [[11.174, 0.0, 0.0], [-5.587, 9.677, 0.0], [0.0, 0.0, 31.0]], "added": ["F 5.21 6.41 12.70", "F -0.38 6.41 12.69"], "others": ["H -0.39 9.50 13.63", "H 5.19 9.50 13.63", "H 5.20 3.32 13.63", "H -0.39 3.32 13.63", "O 5.31 9.60 12.68", "O -0.27 9.60 12.68", "O 5.31 3.23 12.68", "O -0.27 3.23 12.68", "Zn 6.29 1.58 11.58", "Zn 0.70 1.58 11.58", "Zn 0.67 4.79 11.55", "Zn 6.26 4.79 11.55", "Zn 6.26 8.04 11.55", "Zn 0.67 8.04 11.55", "Zn 3.73 9.64 11.32", "Zn -1.86 9.64 11.32", "Zn 9.31 3.19 11.32", "Zn 3.73 3.19 11.32", "Zn -1.89 6.41 11.28", "Zn 3.70 6.41 11.28", "O 7.36 6.42 10.99", "O 1.77 6.42 10.99", "O -3.77 9.65 10.95", "O 7.40 3.18 10.95", "O 1.82 9.65 10.95", "O 1.82 3.18 10.95", "O 10.14 1.58 10.62", "O 4.55 1.58 10.62", "O -1.06 8.02 10.60", "O -1.06 4.81 10.60", "O 4.52 4.81 10.60", "O 4.52 8.02 10.60"]}, "run_times": ["r²SCAN+rVV10 relaxation of the starting surface in our DFT code, with other functionals' single points (114 atoms): 723 s on 16 vCPUs (AMD EPYC).", "r²SCAN+rVV10 relaxations of a gas in our DFT code, with other functionals' single points, 6 runs (2 to 3 atoms): 29 to 1,851 s each on 8 vCPUs (AMD EPYC, Intel Xeon).", "r²SCAN+rVV10 relaxations with the treatment undone, in our DFT code (114 atoms): 144 s on 16 vCPUs (AMD EPYC).", "HSE06 single points in our DFT code, from r²SCAN+rVV10's states, 2 runs (112 to 114 atoms): 49 to 60 s each on one H200.", "basin hopping on the learned potentials PET-MAD-XS and PET-MAD-S (1.6), 2 runs (112 atoms): 1,117 to 1,682 s each on 16 vCPUs (AMD EPYC, Intel Xeon).", "r²SCAN+rVV10 relaxations of a coverage's candidates in our DFT code, with other functionals' single points (112 atoms): 2,537 s on 16 vCPUs (AMD EPYC).", "relaxations with a learned potential, and not DFT (112 atoms): 1 s on one shared H100.", "r²SCAN+rVV10 relaxations of the surfaces that products leave behind, in our DFT code, with other functionals' single points (109 atoms): 671 s on 16 vCPUs (Intel Xeon)."]}